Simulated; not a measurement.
{"formula": "NbSn", "space_group": "Cmcm", "property": "electric field gradients and quadrupole couplings", "method": {"name": "r²SCAN", "program": "dft", "known_error": "In our tests on 74 crystals, 83 quadrupole couplings of various elements lay typically 10% from the measured ones, and within 25% four times in five, though small ones can be far off."}, "notes": ["The gradients are for atoms at rest. Vzz is the tensor's principal value of largest size. A coupling is the size of eQVzz/h, for the isotope's tabulated quadrupole moment Q (Stone, IAEA, INDC(NDS)-0833, 2021). A site's number counts its element's sites in the structure's order.", "Spin–orbit coupling is left out, which can move the gradients at and beside Sn. In our tests it moved some heavy elements' by next to nothing, and Bi's in Bi₂Se₃ by over half."], "caution": "Some of these results are doubtful; see the notes after them.", "structure": {"cell": {"a": 3.635, "b": 10.208, "c": 13.321}, "sites": [["Nb", "4c", 0, 0.0847, 0.25], ["Nb", "8f", 0, 0.4356, 0.1167], ["Sn", "4c", 0, 0.8001, 0.25], ["Sn", "8f", 0, 0.1447, 0.0437]], "relaxed_in": "r²SCAN", "starting_structure": "a calculated one from the Alexandria database"}, "values": {"sites": {"Nb1": {"Vzz_1e21_V_per_m2": 5.23, "asymmetry": 0.13, "Vzz_axis": "along b (towards a neighbouring Sn)", "isotope": "93Nb", "quadrupole_coupling_size_MHz": 40.5, "highest_NQR_line_MHz": 6.74}, "Nb2": {"Vzz_1e21_V_per_m2": 5.44, "asymmetry": 0.87, "Vzz_axis": "at 51° to its shortest bond (to Sn)", "isotope": "93Nb", "quadrupole_coupling_size_MHz": 42.1, "highest_NQR_line_MHz": 6.57}, "Sn1": {"Vzz_1e21_V_per_m2": 10.6, "asymmetry": 0.86}, "Sn2": {"Vzz_1e21_V_per_m2": -11.5, "asymmetry": 0.13}}}, "ground_state": {"method": "r²SCAN", "program": "dft", "energy_above_hull_meV_per_atom": 70, "magnetic_order": "none"}, "notes_on_the_results": {"notes": ["By Löwdin's projections, Nb1's d orbitals hold 4.41 electrons, and dxy + dx²−y² − (dxz + dyz)/2 − dz² is +0.14, with z along the axis of Vzz; Nb2's d orbitals hold 4.40 electrons, and dxy + dx²−y² − (dxz + dyz)/2 − dz² is +0.08, with z along the axis of Vzz. These counts move charge from anions to cations, so they compare only between sites with like neighbours, and to about 0.03 electron. A positive imbalance makes Vzz more positive, but uneven p orbitals, which aren't counted, often outweigh it.", "At Sn1 and Sn2, a coarser mesh of k-points may change the gradient by up to a quarter, or by 0.04 × 10²¹ V/m² where it is small.", "Where the asymmetry is near 1, Vzz's sign and axis say little.", "The remaining notes are on the crystal's structure and ground state.", "Another structure of this formula, one from Alexandria in space group P2_13, lies 13 meV per atom below the crystal."]}, "run_times": {"this_property": ["r²SCAN single point with electric field gradients, 2 runs (12 atoms): 13 s (384 k-points) and 18 s (864 k-points) on 16 vCPUs (Intel Xeon).", "r²SCAN single point (12 atoms, 384 k-points): 20 s on 16 vCPUs (Intel Xeon).", "Together these used 14 vCPU-minutes."]}}